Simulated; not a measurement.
{"series": "the bonds between two cations or two anions in one stack, in a stack of SiO₂ on Si(001) (model 3)", "what_changes": "its site", "about": "These values are gathered from the members' own records, and the series may have further members that aren't given here. A pair of members is compared in the methods that have both. The methods disagree on it if two put it in opposite orders, each by more than any stated margin, and it's otherwise too close to tell if one is within that margin. Signs are counted likewise. A percentage is null where the mean size is within the margin. Agreement between methods doesn't show that they're right.", "quantities": [{"quantity": "the level +2/0, in eV over the valence edge of Si", "methods_and_checks": ["Plane-wave PAW DFT, with waves that fade out about a cutoff of 510 eV and end at 561, the one k-point (¼, ¼, ¼) and 0.01 eV of Gaussian smearing. The meta-GGA r²SCAN and the screened hybrid HSE06 each relaxed all the atoms, at a fixed lattice. Each cell is a periodic stack of 200 to 350 atoms or so, and a charge's images are corrected for in a model of layered dielectrics. Each charge has the lowest form that a search found near that site with the charge kept at the defect. Where a level lies outside the stack's gap, one of its charges is only metastable, and may lie several eV over a form that gives its carrier to the bands. A layer's band edges are calculated apart, in the same functional on a k-mesh, and lined up by the potential at its inner atoms. They are the bulk material's, and lack a thin layer's confinement, though a monolayer's are those of the lone sheet. A crystal's have r²SCAN's shift from spin–orbit coupling, which nothing else has, and a glass's lie in the tails of its bands. Against 10 measured levels of dangling bonds at Si and SiC under SiO₂, HSE06 was 0.58 eV off on average (28% of the gap). That failed our check, as it did no better between like cases than predicting no change. On Si its +1/0 levels were on average 0.31 eV too low (28%), and its 0/−1 levels 0.13 eV too high (12%). On SiC those of a C adatom over a second-layer C, which may not be the measured centre, were 2.01 eV too high (62%). Against 46 measured levels of main-group defects in bulk crystals, placed in the middle of such stacks' channels, HSE06 gave a value for 43, and was 0.13 eV off on average (7% of the gap). That missed our marks, but beat predicting no change between like cases. Against 24 measured levels of transition metals placed likewise, HSE06 was 0.18 eV off on average (13% of the gap). That passed our check. Against 9 measured levels in insulators, which are less surely assigned, HSE06 gave a value for 7, and was 0.54 eV off on average (8% of the insulator's calculated gap), mostly too low. That missed our marks, but beat predicting no change between like cases. Against 36 measured valence offsets at insulators, HSE06 was 0.73 eV off on average (36% of their size), mostly too low. That missed our marks, but beat predicting no change between like cases. HSE06's isotropic hyperfine couplings were a median of 22% from 9 measured ones. That missed our marks, but beat predicting no change between like cases. On SiO₂ on Si(001) (model 3): The disorder of so small a cell leaves a built-in field of about 0.5 V/nm in the film, in HSE06, which shifts its levels with depth."], "members": [{"member": "one of the stack's own Si–Si bonds, 1.5 Å into the Si from interface 1, Si(001) under SiO₂ (at Si90)", "HSE06": -0.69, "HISS": -0.6, "TASK": -1.11, "r²SCAN": -0.91}, {"member": "one of the stack's own Si–Si bonds, 1.6 Å into the Si from interface 1, Si(001) under SiO₂ (at Si89)", "HSE06": -0.56, "HISS": -0.43, "TASK": -1.08}], "agreement": {"margin": 0.05, "HISS against HSE06": {"on_each_member's_sign": {"agree": 2, "disagree": 0}, "on_each_pair's_order": {"agree": 1, "disagree": 0}, "mean_difference": 0.11, "mean_absolute_difference_as_percent_of_the_mean_size": 17.6, "mean_absolute_difference_in_changes_between_members_as_percent_of_their_mean_size": 30.8}, "TASK against HSE06": {"on_each_member's_sign": {"agree": 2, "disagree": 0}, "on_each_pair's_order": {"agree": 0, "disagree": 0, "too_close_to_tell": 1}, "mean_difference": -0.47, "mean_absolute_difference_as_percent_of_the_mean_size": 75.2, "mean_absolute_difference_in_changes_between_members_as_percent_of_their_mean_size": 76.9}}}, {"quantity": "the formation energy of charge +2, in eV, with atoms exchanged with their elements and the Fermi level at the valence edge of Si", "methods_and_checks": ["Plane-wave PAW DFT, with waves that fade out about a cutoff of 510 eV and end at 561, the one k-point (¼, ¼, ¼) and 0.01 eV of Gaussian smearing. The meta-GGA r²SCAN and the screened hybrid HSE06 each relaxed all the atoms, at a fixed lattice. Each cell is a periodic stack of 200 to 350 atoms or so, and a charge's images are corrected for in a model of layered dielectrics. Each charge has the lowest form that a search found near that site with the charge kept at the defect. Where a level lies outside the stack's gap, one of its charges is only metastable, and may lie several eV over a form that gives its carrier to the bands. A layer's band edges are calculated apart, in the same functional on a k-mesh, and lined up by the potential at its inner atoms. They are the bulk material's, and lack a thin layer's confinement, though a monolayer's are those of the lone sheet. A crystal's have r²SCAN's shift from spin–orbit coupling, which nothing else has, and a glass's lie in the tails of its bands. Against 10 measured levels of dangling bonds at Si and SiC under SiO₂, HSE06 was 0.58 eV off on average (28% of the gap). That failed our check, as it did no better between like cases than predicting no change. On Si its +1/0 levels were on average 0.31 eV too low (28%), and its 0/−1 levels 0.13 eV too high (12%). On SiC those of a C adatom over a second-layer C, which may not be the measured centre, were 2.01 eV too high (62%). Against 46 measured levels of main-group defects in bulk crystals, placed in the middle of such stacks' channels, HSE06 gave a value for 43, and was 0.13 eV off on average (7% of the gap). That missed our marks, but beat predicting no change between like cases. Against 24 measured levels of transition metals placed likewise, HSE06 was 0.18 eV off on average (13% of the gap). That passed our check. Against 9 measured levels in insulators, which are less surely assigned, HSE06 gave a value for 7, and was 0.54 eV off on average (8% of the insulator's calculated gap), mostly too low. That missed our marks, but beat predicting no change between like cases. Against 36 measured valence offsets at insulators, HSE06 was 0.73 eV off on average (36% of their size), mostly too low. That missed our marks, but beat predicting no change between like cases. HSE06's isotropic hyperfine couplings were a median of 22% from 9 measured ones. That missed our marks, but beat predicting no change between like cases. On SiO₂ on Si(001) (model 3): The disorder of so small a cell leaves a built-in field of about 0.5 V/nm in the film, in HSE06, which shifts its levels with depth."], "members": [{"member": "one of the stack's own Si–Si bonds, 1.5 Å into the Si from interface 1, Si(001) under SiO₂ (at Si90)", "HSE06": 1.39, "HISS": 1.21, "r²SCAN": 1.83}, {"member": "one of the stack's own Si–Si bonds, 1.6 Å into the Si from interface 1, Si(001) under SiO₂ (at Si89)", "HSE06": 1.11, "HISS": 0.87}], "agreement": {"margin": 0.05, "all methods": {"on_each_member's_sign": {"agree": 2, "disagree": 0}, "on_each_pair's_order": {"agree": 1, "disagree": 0}}, "HISS against HSE06": {"on_each_member's_sign": {"agree": 2, "disagree": 0}, "on_each_pair's_order": {"agree": 1, "disagree": 0}, "mean_difference": -0.21, "mean_absolute_difference_as_percent_of_the_mean_size": 16.8, "mean_absolute_difference_in_changes_between_members_as_percent_of_their_mean_size": 21.4}}}]}